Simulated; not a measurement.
{"formula": "CaBi2", "space_group": "Cmcm", "property": "electron–phonon coupling and superconductivity", "method": {"name": "Harmonic phonons and their coupling to the electrons by linear response in PBEsol, with spin–orbit coupling, and then the isotropic Eliashberg equations, with an assumed μ* of 0.13, the conventional value (arXiv:cond-mat/9604124), which we take at the phonons' root mean square energy", "program": "dft", "known_error": "In our tests on 11 heavy superconductors it gave 0.4 to 3.4 times the measured transition temperatures, and typically 0.8 times."}, "notes": ["The mesh of phonons stands for a supercell 14 Å wide. The electrons' smearing of 0.4 eV, with which the phonons were calculated, can hide a weak charge-density wave. For the sums over the Fermi surface, the phonons and their coupling were interpolated onto a much denser mesh.", "Our own script gets the gap at 0 K, which is Δ and not 2Δ, from the isotropic transition by Mitrović's fit, the coherence length from that gap, and the penetration depth from λ and the plasma energy, as means over directions for a crystal without defects.", "It's in PBEsol since the DFT code's linear response in r²SCAN doesn't take spin–orbit coupling."], "caution": "Some of these results are doubtful; see the notes after them.", "structure": {"cell": {"a": 4.734, "b": 17.195, "c": 4.503}, "sites": [["Ca", "4c", 0, 0.1003, 0.25], ["Bi", "4c", 0, 0.4359, 0.25], ["Bi", "4c", 0, 0.7418, 0.25]], "relaxed_in": "r²SCAN+rVV10", "starting_structure": "a measured one from the Crystallography Open Database"}, "values": {"electron_phonon_coupling_lambda": 0.54, "lambda_by_the_element_that_moves": {"Ca": 0.08, "Bi": 0.46}, "three_lowest_branches_share_of_lambda_percent": 26, "most_strongly_coupled_share_of_the_zone_that_gives_half_of_lambda_percent": 36, "superconducting_temperature_K": 0.77, "superconducting_temperature_at_other_mu_star_K": {"0.10": 1.2, "0.16": 0.44}, "superconducting_temperature_anisotropic_K": 0.86, "superconducting_temperature_by_mcmillans_formula_K": 0.88, "superconducting_temperature_by_allen_and_dynes_formula_K": 0.9, "superconducting_gap_meV": 0.12, "london_penetration_depth_nm": 74, "coherence_length_nm": 650, "sommerfeld_coefficient_with_phonon_enhancement_mJ_per_K2_per_mol_of_formula_units": 4.4, "states_of_both_spins_at_fermi_level_per_eV_per_atom": 0.4, "plasma_energy_eV": 3.3, "root_mean_square_fermi_speed_1e6_m_per_s": 0.56, "coupling_weighted_logarithmic_mean_phonon_energy_meV": 7.3, "coupling_weighted_root_mean_square_phonon_energy_meV": 9.3, "lambda_times_mean_square_phonon_energy_meV2": 47, "phonon_energy_below_which_half_of_lambda_lies_meV": 7.5, "highest_phonon_energy_meV": 21}, "measured": ["The measured electron–phonon coupling is 0.59, by McMillan's formula from the critical temperature, on a single crystal (Winiarski et al., arXiv:1607.07603, 2016).", "The measured superconducting critical temperature is 2 K, from the heat capacity, on a single crystal (Winiarski et al., arXiv:1607.07603, 2016).", "The measured Sommerfeld coefficient is 4.1 mJ/K² per mole of formula units, after taking off 0.5 for impurity phases, from 0.9 to 1.8 K, from the heat capacity, on a single crystal (Winiarski et al., arXiv:1607.07603, 2016).", "The coupling isn't measured directly. It is fitted to a tunnelling spectrum, or worked out from the critical temperature with an assumed Coulomb repulsion.", "A measured coefficient includes the enhancement of the electrons' mass by phonons and by spin fluctuations.", "Measured: Sommerfeld coefficient 1.37 mJ/(K² mol of atoms) (after taking off 0.5 for impurity phases, from 0.9 to 1.8 K, from the heat capacity, on a single crystal).", "Measured: electron–phonon coupling constant 0.59 (orthorhombic ZrSi2 type, single crystal, by McMillan's formula, specific heat with McMillan formula).", "Measured: superconducting temperature 1.95 K."], "ground_state": {"method": "r²SCAN+rVV10", "program": "dft", "energy_above_hull_meV_per_atom": 0, "magnetic_order": "none"}, "notes_on_the_results": {"notes": ["The values aren't for the structure given, but for the one to which it relaxes again in PBEsol without dispersion forces or spin–orbit coupling, where its volume is 2.4% smaller and its cell's proportions change by 2%.", "The density of states is averaged over much less than 0.1 eV, and a mean over that range differs from it.", "The anisotropic transition temperature is from equations that let the gap vary over the Fermi surface, and follow the density of states away from the Fermi level. At a quarter of that temperature, the middle 90% of the states at the Fermi level have gaps of 0.085 to 0.159 meV, a spread of 59% of their mean. With a transition under 1 K, that spread is unsure, and isn't among the values.", "With an eighth of the points on the mesh for the Fermi surface, λ comes out 20% lower, and the transition 0.5 K lower. That is usually mostly the coarser mesh's own error, and no error bar. The density of states on the mesh for the Fermi surface is 4% below the converged one, so λ is probably about as much too low. The figure that is given for the states at the Fermi level is the converged one, and not the mesh's. The phonons' own mesh wasn't refined. The phonons were calculated directly at none of the wavevectors that would double the primitive cell, so an instability there could be missed.", "The remaining notes are on the crystal's structure and ground state.", "An estimate puts this formula's other structure higher. It rests on a stored DFT result in the DFT code's r²SCAN, shifted by a fit to the scale of the DFT code's r²SCAN+rVV10. Only the shift depends on a structure that a learned potential relaxed."]}, "run_times": {"this_property": ["PBEsol single point, 2 runs (6 atoms): 5 s (48 k-points) and 12 s (512 k-points) on 4 vCPUs (AMD EPYC).", "PBEsol relaxation (6 atoms, 224 k-points, 5 steps): 20 s on 4 vCPUs (AMD EPYC).", "PBEsol relaxation (6 atoms, 512 k-points, 5 steps): 13 s on 16 vCPUs (AMD EPYC).", "PBEsol+SOC DFPT electron–phonon coupling with its ground state, Boltzmann resistivity and Eliashberg equations (6 atoms, 120 k-points, 15-point q-mesh, 3,240-point fine k- and q-mesh): 56 min on 60 vCPUs (AMD EPYC).", "Together these used 56 vCPU-hours."]}}